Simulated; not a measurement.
{"formula": "CsHIBr", "space_group": "Pm", "property": "orbital make-up of the electronic states", "method": {"name": "r²SCAN+rVV10, with Löwdin's projections of the states", "program": "our DFT code", "known_error": "In our tests on 61 crystals, our DFT code and VASP agreed within 0.05 eV on a centre and 1 point on a share nine times in ten, but another choice of orbitals often changes a share by 10 to 60% of itself, and typically moves a centre by 0.1 eV, or by 0.3 for an early metal's d and 0.7 for a metal's p."}, "notes": ["Our DFT code projects the states on free atoms' orbitals, made orthogonal by Löwdin's method, and our own script averages over energy, so counts and shares are approximate.", "A shell's centre is the mean energy of the middle 80% of its filled states, over all its element's atoms, and its marks are the means around their 10% and 90% points. Its count includes its share of the bonds, so a formally empty shell has one too.", "Energies are from the valence-band top, and states are counted down to −12 eV, or −17 for Cs 5p, I 5p and Br 4p. A shell may have gaps between its marks, so its centre is a mean and needn't be a level. Weight in a distant band can pull a mark far out, and the centre too.", "The shares of the highest filled and the lowest empty state are means over any states that are degenerate with them. Those within 0.3 eV can differ, since a flatter band nearby can outweigh that state.", "The empty d shell of Cs isn't projected on, so the other atoms' shares take in part of that weight.", "These states are calculated without spin–orbit coupling, which would split Br 4p, Cs 5p and I 5p.", "The remaining notes are on the crystal's structure and ground state.", "The gap of a halide in r²SCAN+rVV10 is typically 25 to 35% too narrow, by our tests.", "With spin–orbit coupling a gap in r²SCAN+rVV10 is usually too narrow, so it needn't be nearer the real one than the gap without."], "caution": "Some of these results are doubtful; see the notes after them.", "structure": {"cell": {"a": 5.638, "b": 4.89, "c": 6.038, "beta": 100.1}, "sites": [["Cs", "1a", 0, 0, 0], ["H", "1b", 0.3057, 0.5, 0.7524], ["I", "1b", 0.0186, 0.5, 0.4998], ["Br", "1b", 0.5005, 0.5, 0.984]], "relaxed_in": "r²SCAN+rVV10", "starting_structure": "a calculated one from the Alexandria database"}, "values": {"filled_shells": {"Cs 5p": {"electrons_per_atom": 6.0, "centre_eV": -7.12, "lower_mark_eV": -7.2, "upper_mark_eV": -7.0}, "H 1s": {"electrons_per_atom": 0.7, "centre_eV": -5.07, "lower_mark_eV": -9.0, "upper_mark_eV": -4.2}, "I 5p": {"electrons_per_atom": 5.5, "centre_eV": -0.51, "lower_mark_eV": -2.0, "upper_mark_eV": -0.2}, "Br 4p": {"electrons_per_atom": 5.4, "centre_eV": -1.94, "lower_mark_eV": -4.9, "upper_mark_eV": -0.8}}, "shares_within_0.3_eV_of_the_valence_band_top_percent": {"I 5p": 84, "Br 4p": 15, "the rest": 1}, "shares_within_0.3_eV_of_the_conduction_band_bottom_percent": {"H 1s": 25, "Br 4p": 12, "I 5p": 7, "the rest": 56}, "shares_of_the_highest_filled_state_percent": {"I 5p": 70, "Br 4p": 29}, "shares_of_the_lowest_empty_state_percent": {"H 1s": 6, "Br 4p": 3, "I 5p": 2, "the rest": 89}}, "ground_state": {"method": "r²SCAN+rVV10", "program": "our DFT code", "energy_above_hull_meV_per_atom": 53, "magnetic_order": "none"}, "notes_on_the_results": {"notes": ["The highest energy at which Cs 5p holds most of the states is −6.96 eV, and the next band begins 1.80 eV above that.", "The rest of the states lies in shells that aren't named, such as most elements' outer s, or in no orbital, as between the atoms. At the conduction-band bottom it is so large that the named shells are a poor description. Most metals' empty p shells aren't projected on, so their neighbours' counts and shares take in part of that weight."]}, "run_times": {"this_property": ["Our DFT code, r²SCAN+rVV10 single point with density of states (4 atoms, 5×5×5 k-mesh, 1,200-point k-mesh for the density of states): 20 s on 16 vCPUs (Intel Xeon)."]}}